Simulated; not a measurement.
{"formula": "NdMgNi4", "space_group": "F-43m", "property": "Bader charges", "method": {"name": "r²SCAN, with Bader's analysis of the density", "program": "our DFT code", "known_error": "In our tests on ten compounds of lanthanides with 4f in the core, our DFT code's charge on the lanthanide was 0.03 to 0.08 e higher than VASP's, and no other element's differed by more."}, "notes": ["A Bader charge is not an oxidation state: in a salt it's usually smaller, and in an alloy it also counts how the atoms share the space.", "Our own script averages the atoms' charges, and gives any maximum of the density on a bond between two like atoms of a non-metal or metalloid to those atoms.", "Electrons between the atoms, as in an electride, count as an atom's unless the density has a maximum there.", "The remaining notes are on the crystal's structure and ground state.", "Nd is calculated as trivalent, with its 4f electrons held in the core, so their moment and levels are left out. Its PAW file is pslibrary's, regenerated with an added f projector that was set by agreement with VASP."], "caution": "The crystal's structure or ground state is in some doubt; see the notes after the results.", "values": {"mean_charges_e": {"Nd": 1.24, "Mg": 1.52, "Ni": -0.69}, "mean_basin_volumes_Å3": {"Nd": 18.1, "Mg": 6.1, "Ni": 15.7}}, "structure": {"cell": {"a": 7.031}, "sites": [["Nd", "4a", 0, 0, 0], ["Mg", "4c", 0.25, 0.25, 0.25], ["Ni", "16e", 0.6232, 0.6232, 0.6232]], "relaxed_in": "r²SCAN", "starting_structure": "a calculated one from the Materials Project"}, "ground_state": {"method": "r²SCAN", "program": "our DFT code", "energy_above_hull_meV_per_atom": 0, "magnetic_order_without_4f_moments": "ferromagnetic", "kind_of_order_is_decided_in_this_method": false}, "notes_on_the_results": {"notes": ["The remaining notes are on the crystal's structure and ground state.", "The magnetic order is undecided, since the lowest states are too close to rank with confidence. DFT often gives a metal weak moments, outside its 4f shells, that the real one lacks, so this one's may not be real."]}, "run_times": {"this_property": ["Our DFT code, r²SCAN single point with Bader charges (6 atoms, 1,024 k-points, spin-polarised): 59 s on 4 vCPUs (AMD EPYC)."]}}